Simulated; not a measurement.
{"formula": "MgZr3NiIr2Al2", "space_group": "Amm2", "property": "optical response and colour of a metal", "method": {"name": "r²SCAN", "program": "dft", "known_error": "In our tests on 21 metals, its reflectance near 633 nm missed the measured one by 4 percentage points in the median, but by 19 to 28 in copper, TiN and AuAl₂, and in an earlier test by 38 in VN."}, "notes": ["The spectrum is that of independent particles, without local fields or spin–orbit coupling. The free electrons' damping isn't calculated, but taken as 0.1 eV. The transitions between bands are smeared by 0.1 eV, and their lifetimes, which would smooth peaks and dips, are left out.", "A reflectance is a flat surface's at normal incidence, and the colour is that of its mirror reflection in daylight. They and ε are means over polarisations. The film is free-standing and has that mean ε, and the sunlight is AM1.5G. The sphere is far smaller than the wavelength, and a value for a range is a mean over photon energy.", "The lowest plasmon is taken as the first energy at which ε₁ rises through zero with an ε₂ under 2, or under 5 if that zero is sharp. The strongest peak of energy loss can lie far higher. Over 8 eV ε₁ often grazes zero, so the plasmon can be many eV wide, and another zero could have counted. Its energy hasn't been tested against measurement."], "structure": {"cell": {"a": 3.482, "b": 12.393, "c": 7.194}, "sites": [["Mg", "2a", 0, 0, 0], ["Zr", "2b", 0.5, 0, 0.3545], ["Zr", "4e", 0.5, 0.2078, 0.9615], ["Ni", "2b", 0.5, 0, 0.7378], ["Ir", "4d", 0, 0.1694, 0.2604], ["Al", "4d", 0, 0.1229, 0.6343]], "relaxed_in": "r²SCAN", "starting_structure": "a calculated one from the Open Quantum Materials Database"}, "values": {"unscreened_plasma_energy_of_free_electrons_eV": 3.48, "least_unscreened_plasma_energy_over_polarisations_eV": 2.1, "polarisation_of_plasmon_and_onset": "along a", "lowest_plasmon_eV": 16.51, "interband_onset_eV": null, "reflectance_percent": {"450 nm": 52, "550 nm": 57, "633 nm": 57, "650 nm": 57}, "permittivity_at_633_nm": {"ε1": 0.78, "ε2": 26}, "interband_ε2": {"0.5 eV": 94, "0.75 eV": 35, "1 eV": 31, "1.25 eV": 32, "1.5 eV": 30, "2 eV": 26, "3 eV": 15, "5 eV": 8.5}, "colour_CIELAB": {"L*": 80, "a*": -1, "b*": 5, "C*": 5}, "sunlight_absorbed_by_an_opaque_piece_percent": 41, "daylight_through_a_10_nm_film_percent": 20, "width_of_hyperbolic_range_eV": 0.0, "absorption_of_a_small_sphere_in_water_um2_per_um3": {"400 to 700 nm": 14, "700 to 1350 nm": 4.5}, "mean_interband_ε2_from_800_to_2500_nm": 38}, "ground_state": {"method": "r²SCAN", "program": "dft", "energy_above_hull_meV_per_atom": 28, "magnetic_order": "none"}, "notes_on_the_results": {"notes": ["The free electrons' plasma energy is 3.48 eV (5.1 along a, 2.1 along b and 2.5 along c). The plasmon is given for light polarised along a, where the crystal conducts best. That polarisation's ε₁ first rises through zero at 1.57 eV, but with an ε₂ of 24 that is too damped to count as a plasmon. The lowest zero that is sharp, or has little loss, is the plasmon at 16.51 eV.", "For light polarised along a, the ε₂ of the transitions between bands is already over 1 at 0.3 eV, the lowest energy that is looked at, so no onset is given. A clear window, in which it stays under 1 just above the plasmon, is looked for only where the plasmon lies under 5 eV.", "At 633 nm, by axis, ε is 0.24 + 21i along a, −1.8 + 28i along b and 3.9 + 29i along c. Depending on the polarisation, it reflects 55% along a, 60% along b and 57% along c, a contrast of 5 points.", "The absorption of a small sphere of it in water has no strong, clear peak between 0.5 and 5 eV, but rises to 62 μm² per μm³ by 5 eV. The sphere's plasmon needs ε₁ near −3.5 and a small ε₂.", "From 0.72 eV to 1.56 eV, ε₁ is negative for one polarisation and positive for another, and that is the widest of several such stretches. But to count as hyperbolic it has to be larger in size than ε₂ in both, and no such range is 0.05 eV wide. Within that stretch it comes nearest at 1.03 eV, where ε is −12 + 24i along a, 11 + 44i along b and 15 + 30i along c."]}, "run_times": {"this_property": ["r²SCAN single point with independent-particle optics (9 atoms, 396 k-points, 99-point k-mesh for the optics, 131 bands, k·p interpolation between the k-points): 1.9 min on 4 vCPUs (AMD EPYC)."]}}